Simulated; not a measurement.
{"formula": "La3Gd5O12", "space_group": "I2_12_12_1", "property": "lattice thermal conductivity", "of": {"temperature_K": 300}, "method": {"name": "the phonons' Boltzmann equation with three-phonon, four-phonon and isotope scattering but none by spins, and wave-like tunnelling between branches, on forces from r²SCAN", "program": "The DFT code, phono3py 4.13 and FourPhonon 1.3, with our own scripts for the force constants", "known_error": "In our test of r²SCAN near 300 K on 44 crystals that are bonded in three dimensions, it lay typically 13% above single crystals' measured values and 50% above polycrystals', and one in ten was off by a factor of 2. None of those was a metal or a magnet, or held hydrogen."}, "notes": ["La and Gd are ordered here on sites with like surroundings, over which a real sample may mix them at random. The conductivity is the ordered model's. Scattering by disorder is left out, so the disordered alloy's may be several times lower, above all where it mixes unlike masses.", "The conductivity is a mean over directions, for the perfect lattice as it is at 0 K, whether or not that survives to this temperature.", "The force constants were fitted to the forces in 70 randomly displaced supercells, with Born charges found by perturbation theory with PBEsol, on the crystal as relaxed in that.", "The forces are those of the ferrimagnetic state that was calculated, at 0 K. Heat that the spins carry is left out, and so is their scattering of phonons. That scattering would lower the lattice's part, above all where the spins are disordered. In our test at 300 K, MnF₂, MnO and MnTe, and NiO and Fe₂O₃ with a U, came out at 0.7 to 1.4 times their measured conductivities, but Cr₂O₃ at 3.4 times.", "The strongest bonds set the cubic forces' share, which says little of a loosely held atom.", "The carriers' medians are weighted by the heat that each mode carries, and that of the free path needn't be the product of the other two. These medians follow whichever modes still carry the heat, so more scattering can raise them.", "Branches are counted from the lowest at each wavevector.", "The phonons' mesh has 250 wavevectors, and a listed mode's share of the heat is that of all its equivalent wavevectors together. The modes nearest Γ also stand for the longer waves that the mesh misses, so their shares, and those of the lowest frequencies, depend on the mesh.", "Tunnelling between branches is in the conductivity, and is left out of the shares of the heat and of the medians.", "The grains' walls are taken to scatter every phonon. The values by axis within one grain have the bulk crystal's tunnelling.", "An element's sites are numbered in the order in which the structure lists them.", "The heat capacity and the diffusivity too are the vibrations' alone.", "Wavevectors q are in the reciprocal axes of the conventional cell.", "The remaining notes are on the crystal's structure and ground state.", "The gap in r²SCAN is typically 20 to 30% too narrow, by our tests.", "r²SCAN can choose the wrong magnetic order, or give one to a crystal that really has none."], "caution": "The crystal's structure or ground state is in some doubt; see the notes after the results.", "values": {"conductivity_W_per_m_K": 6.6, "conductivity_by_axis_W_per_m_K": {"a": 6.6, "b": 6.4, "c": 6.7}, "isotopically_pure_conductivity_W_per_m_K": 6.6, "conductivity_in_100_nm_grains_W_per_m_K": 3.6, "conductivity_by_axis_within_one_100_nm_grain_W_per_m_K": {"a": 3.6, "b": 3.5, "c": 3.6}, "frequency_below_which_heat_is_carried_in_100_nm_grains_cm-1": {"50%": 57, "90%": 129}, "percent_of_heat_by_the_lowest_three_branches_in_100_nm_grains": 56, "lattice_thermal_diffusivity_mm2_per_s": 3.1, "isochoric_heat_capacity_MJ_per_m3_K": 2.11, "heat_carriers": {"median_free_path_nm": 110, "median_speed_km_per_s": 2.7, "median_lifetime_ps": 32, "percent_of_heat_capacity_that_carries_half_the_heat": 0.44}, "frequency_below_which_heat_is_carried_cm-1": {"50%": 43, "90%": 99}, "percent_of_heat_by_frequency_cm-1": {"0 to 40": 48, "40 to 60": 22, "60 to 80": 15, "80 to 100": 5, "100 to 120": 3, "120 to 140": 3, "over 140": 4}, "percent_of_heat_by_branch": {"1": 27, "2": 23, "3": 24, "4": 5, "5": 1, "6": 1, "7 to 120": 19}, "modes_that_carry_the_most_heat": [{"branch": 3, "at": "q = (0, 0, 1/5)", "equivalent_wavevectors": 2, "frequency_cm-1": 32, "speed_km_per_s": 5.2, "lifetime_ps": 88, "percent_of_heat": 3.6}, {"branch": 3, "at": "q = (0, 1/5, 0)", "equivalent_wavevectors": 2, "frequency_cm-1": 31, "speed_km_per_s": 5.1, "lifetime_ps": 85, "percent_of_heat": 3.4}, {"branch": 3, "at": "q = (1/5, 0, 0)", "equivalent_wavevectors": 2, "frequency_cm-1": 31, "speed_km_per_s": 5.2, "lifetime_ps": 82, "percent_of_heat": 3.3}, {"branch": 3, "at": "q = (1/5, 1/5, 1/5)", "equivalent_wavevectors": 8, "frequency_cm-1": 57, "speed_km_per_s": 5.2, "lifetime_ps": 21, "percent_of_heat": 2.7}, {"branch": 3, "at": "q = (0, 1/5, 1/5)", "equivalent_wavevectors": 4, "frequency_cm-1": 46, "speed_km_per_s": 5.2, "lifetime_ps": 36, "percent_of_heat": 2.5}, {"branch": 3, "at": "q = (1/5, 0, 1/5)", "equivalent_wavevectors": 4, "frequency_cm-1": 46, "speed_km_per_s": 5.2, "lifetime_ps": 35, "percent_of_heat": 2.5}, {"branch": 3, "at": "q = (1/5, 1/5, 0)", "equivalent_wavevectors": 4, "frequency_cm-1": 46, "speed_km_per_s": 5.2, "lifetime_ps": 34, "percent_of_heat": 2.4}, {"branch": 2, "at": "q = (1/5, 1/5, 1/5)", "equivalent_wavevectors": 8, "frequency_cm-1": 27, "speed_km_per_s": 2.5, "lifetime_ps": 72, "percent_of_heat": 2.0}], "heat_capacity_weighted_anharmonic_linewidth_percent_of_frequency": 2.0, "cubic_forces_at_classical_thermal_displacements_percent_of_harmonic": 15, "four_phonon_percent_of_heat_carrying_phonons_scattering": 3, "tunnelling_percent_of_conductivity": 10}, "structure": {"cell": {"a": 11.013, "b": 11.004, "c": 11.021}, "sites": [["La", "4a", 0.0259, 0, 0.25], ["La", "8d", 0.2456, 0.248, 0.747], ["Gd", "4a", 0.5291, 0, 0.25], ["Gd", "4b", 0.25, 0.0315, 0], ["Gd", "4b", 0.25, 0.5278, 0], ["Gd", "4c", 0, 0.25, 0.4737], ["Gd", "4c", 0, 0.25, 0.9696], ["O", "8d", 0.1031, 0.355, 0.6204], ["O", "8d", 0.1104, 0.1524, 0.1169], ["O", "8d", 0.1187, 0.1044, 0.8536], ["O", "8d", 0.1246, 0.3897, 0.3583], ["O", "8d", 0.1464, 0.1199, 0.3989], ["O", "8d", 0.1462, 0.3803, 0.8935]], "relaxed_in": "r²SCAN", "starting_structure": "a guess, made by putting other elements into another crystal's structure, and relaxing or resizing it with learned potentials"}, "ground_state": {"method": "r²SCAN", "program": "dft", "energy_above_hull_meV_per_atom": 14, "magnetic_order": "ferrimagnetic", "kind_of_order_is_decided_in_this_method": false}, "notes_on_the_results": {"notes": ["The conductivity would be 3% higher without four-phonon scattering, and unchanged in the relaxation-time approximation.", "Our own correction for the longest sound waves, which phono3py's mesh samples poorly, gives 15% of the conductivity.", "Tunnelling isn't calculated again for the mean values without four-phonon scattering, with one isotope of each element and in grains, but is held at 0.63 W/(m K).", "By the fitted force constants, the lowest optical mode at Γ is 71 cm⁻¹, with 75% of its kinetic energy on La (71% on La2) and 20% on Gd; and the lowest mode of the waves that double the cell, at q = (0, 1/2, 1/2), is 47 cm⁻¹, with 54% of its kinetic energy on Gd (21% on Gd4 and 14% on Gd3), 35% on La (26% on La2) and 11% on O.", "A separate calculation of its harmonic spectrum, by frozen waves, found no imaginary mode at its own wavevectors.", "The remaining notes are on the crystal's structure and ground state.", "The magnetic order is undecided, since the lowest states are too close to rank with confidence.", "The gap depends on the order: in r²SCAN and on the same k-points, another state, with opposed spins and no net moment, has a gap that is 0.05 eV wider."]}, "run_times": {"this_property": ["Drawing of randomly displaced supercells: 5 s on 4 vCPUs (Intel Xeon).", "r²SCAN single point, 74 runs (spin-polarised): from 43 s (120 atoms, 2 k-points) to 11 min (200 atoms, 4 k-points) on 16 vCPUs, summing to 3.4 h.", "PBEsol single point (40 atoms, 16 k-points, spin-polarised): 63 s on 4 vCPUs (AMD EPYC).", "PBEsol single point (40 atoms, 72 k-points, spin-polarised): 71 s on 16 vCPUs (AMD EPYC).", "PBEsol relaxation (40 atoms, 16 k-points, spin-polarised, 6 steps): 43 s on 16 vCPUs (AMD EPYC).", "PBEsol single point with band energies, 2 runs (40 atoms, 72 k-points, spin-polarised): 79 s (bands at 23 k-points) and 2.0 min (bands at 38 k-points) on 16 vCPUs (AMD EPYC).", "PBEsol DFPT permittivity and Born charges with their ground state (40 atoms, 3×3×3 k-mesh, spin-polarised): 28 min on 16 vCPUs (AMD EPYC).", "phono3py and FourPhonon, phonon Boltzmann transport with three-phonon scattering and randomly sampled four-phonon processes, after a fit of force constants to given forces (40 atoms, 250 three-phonon q-points): 20 min on 16 vCPUs (AMD EPYC).", "Together these used 69 vCPU-hours."]}}